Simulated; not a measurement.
{"formula": "La4Cu", "space_group": "I4/m", "property": "magnetic ground state among collinear orders", "method": {"name": "r²SCAN", "program": "dft", "known_error": "On metals with no moment on V to Ni or in an f shell in our tests, it told rightly whether a magnet has a net moment or is an antiferromagnet in 4 of 7, gave moments to 7 of 18 that have no magnetic order, and made weak magnets' moments several times too large. Its competing phases and elements may have used any of our builds. Put on one zero, their energies agreed within 0.13 meV per atom in nine of ten, but about one magnetic run in fifty ended in another state."}, "notes": ["The moments are spins alone, and a site's is that within a sphere whose radius is about 0.4 of its atom's shortest bond."], "caution": "Some of these results are doubtful; see the notes after them.", "structure": {"cell": {"a": 9.294, "c": 3.786}, "sites": [["La", "8h", 0.2424, 0.4257, 0], ["Cu", "2a", 0, 0, 0]], "relaxed_in": "r²SCAN", "starting_structure": "a calculated one from the Alexandria database"}, "values": {"magnetic_order": "antiferromagnetic", "kind_of_order_is_decided_in_this_method": true, "net_moment_μB_per_formula_unit": 0.0, "site_moments_μB": {"La": [0.1, -0.1]}, "list_of_orders": [{"order": "the ground state's order", "energy_meV_per_magnetic_atom": -13.2}, {"order": "parallel spins", "energy_meV_per_magnetic_atom": 0}]}, "ground_state": {"method": "r²SCAN", "program": "dft", "energy_above_hull_meV_per_atom": 5}, "notes_on_the_results": {"notes": ["By their coarse meshes of k-points, the list's energies can be several meV off.", "Spins are opposed in all of the La–La pairs at 3.52 Å and in none at 3.78 Å. The spins form (110) layers 1.0 to 2.4 Å apart, two up and two down. DFT often gives a metal weak moments that the real one lacks, so this one's may not be real.", "This is the lowest state found from seven collinear starts. The list's distances and energies, per La, are from rougher runs with fewer k-points, on the structure relaxed from parallel spins. With the two compared states relaxed and with the full k-points, this state lies 15.1 meV per La below parallel spins."]}}